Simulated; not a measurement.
{"formula": "Na2MgZrTe4", "space_group": "P2/m", "property": "refractive index and optical absorption", "method": {"name": "r²SCAN with spin–orbit coupling, by independent particles, with the shift that would give HSE06's gap without the coupling, and without excitons, local fields or phonons", "program": "dft"}, "notes": ["Optical spectrum by independent particles, in the DFT code with r²SCAN and spin–orbit coupling, on the structure that r²SCAN+rVV10 relaxed, without excitons, local fields or phonons. Each transition is smeared by 0.1 eV, which limits how well an onset is placed.", "The remaining notes are on the crystal's structure and ground state.", "The ground state's two gaps alone don't show whether spin–orbit coupling has inverted the bands.", "With spin–orbit coupling a gap in r²SCAN+rVV10 is usually too narrow, unless the bands are inverted, so it needn't be nearer the real one than the gap without."], "caution": "Some of these results are doubtful; see the notes after them.", "structure": {"cell": {"a": 7.351, "b": 4.21, "c": 7.773, "beta": 108.24}, "sites": [["Na", "1a", 0, 0, 0], ["Na", "1e", 0.5, 0.5, 0], ["Mg", "1f", 0, 0.5, 0.5], ["Zr", "1g", 0.5, 0, 0.5], ["Te", "2m", 0.2436, 0, 0.7202], ["Te", "2n", 0.2639, 0.5, 0.2742]], "relaxed_in": "r²SCAN+rVV10", "starting_structure": "a calculated one from the Alexandria database"}, "values": {"refractive_index_at_589_nm": null, "onset_of_direct_absorption_at_1_per_μm_eV": null}, "ground_state": {"method": "r²SCAN+rVV10", "program": "dft", "energy_above_hull_meV_per_atom": 12, "magnetic_order": "none"}, "notes_on_the_results": {"notes": ["Since the unshifted direct gap with the coupling is so narrow, none of the figures in these notes is given as a value.", "Every transition is moved up by 0.29 eV, which without the coupling would make the least direct gap 0.67 eV, as in HSE06. The coupling narrows r²SCAN's least direct gap by 0.28 eV, to 0.10 eV, which the shift makes 0.40 eV. It narrows r²SCAN's band gap by 0.28 eV, and the same change turns the 0.67 eV in HSE06 into 0.40 eV.", "Averaged over polarisations, absorption reaches 1 per μm (10⁴ cm⁻¹) at 0.40 eV, which is at the band gap of 0.40 eV, and 10 per μm at 1.77 eV. At 589 nm (2.10 eV) it is 29 per μm.", "Some polarisation reaches 1 per μm at 0.40 eV, and at 1.21 eV all of them do, a spread of 0.81 eV. The first polarisation lies along b and the last at 4° from c, 90° apart.", "Up to 7 eV, the mean ε₂, smoothed by 0.1 eV, has peaks of 4.0 at 0.7 eV, 9.2 at 2.2 eV and 11 at 5.7 eV.", "With the ions held, the mean permittivity is 11.81 in the static limit, for a long-wave index of 3.44 and a birefringence of 1.322. At 589 nm the mean refractive index is 3.44 (3.05 at 44° from a, 3.46 along b and 3.81 at 26° from c), with a birefringence of 0.765. That photon's energy lies above the direct gap, so the index there is the real part of a complex one, and can change fast with the wavelength. The mean index doesn't rise from 656 nm to 486, where it is 3.76 and 2.67, so it has no Abbe number.", "Sunlight (AM1.5G) offers 67.0 mA/cm² above the band gap of 0.40 eV, of which a film 500 nm thick on a mirror, with no reflection at its front, absorbs 65.0. With only the radiative loss of a perfect absorber with that gap, the film's efficiency would be 9.2%.", "Without the coupling, by the same functional and shift, absorption would reach 1 per μm at 0.67 eV, which is at its band gap of 0.67 eV; the spread between polarisations would be 0.49 eV; at 589 nm the absorption would be 28 per μm and the index 3.84; the film's efficiency would be 21.2%.", "The shift exceeds the unshifted direct gap with the coupling, so the strength of the absorption near the edge is uncertain. With the coupling the unshifted direct gap is under 0.15 eV. In this sum one k-point at so narrow a gap stands for its whole cell of the mesh, or is missed, so the absorption near the edge and the permittivity can be out several times over.", "The remaining notes are on the crystal's structure and ground state.", "In r²SCAN+rVV10, a gap as narrow as this crystal's is often half the real one, or less."], "on_the_method": {"known_error": "Our tests don't cover a spectrum that fails its checks."}}, "run_times": {"this_property": ["r²SCAN single point, 2 runs (8 atoms): 8 s (48 k-points) and 19 s (168 k-points) on 4 vCPUs (Intel Xeon).", "r²SCAN single point with band energies (8 atoms, 96 k-points, bands at 180 k-points): 14 s on 16 vCPUs (Intel Xeon).", "r²SCAN single point with band energies, 3 runs (8 atoms, 96 k-points): from 13 s to 17 s (both of those: bands at 6 k-points) on 4 vCPUs (Intel Xeon), summing to 46 s.", "HSE06 single point with band energies (8 atoms, 72 k-points, bands at 3 k-points): 33 s on 16 vCPUs (Intel Xeon).", "r²SCAN+SOC single point with band energies (8 atoms, 72 k-points, with a search for the band edges over many further k-points): 12 s on 16 vCPUs (Intel Xeon).", "r²SCAN+SOC ground state and band symmetries (8 atoms, 96 k-points): 2.3 min on 16 vCPUs (Intel Xeon).", "r²SCAN+SOC single point with independent-particle optics (8 atoms, 250 k-points, 2,000-point k-mesh for the optics, 196 bands): 5.8 min on 16 vCPUs (AMD EPYC).", "r²SCAN single point with independent-particle optics (8 atoms, 250 k-points, 2,000-point k-mesh for the optics, 98 bands): 66 s on 16 vCPUs (Intel Xeon).", "r²SCAN single point with independent-particle optics (8 atoms, 140 k-points, 70-point k-mesh for the optics, 98 bands, k·p interpolation between the k-points): 77 s on 4 vCPUs (Intel Xeon).", "Together these used 2.9 vCPU-hours."]}}